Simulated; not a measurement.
{"material": "amorphous Ti₀.₇Ga₀.₃O₁.₃₅N₀.₃₄ on 4H-SiC", "family": "amorphous insulators on GaN and silicon carbide", "design": {"channel": "4H-SiC", "host": "Ti", "guest": "Ga", "share": 0.3, "nitrogen": 0.2}, "what": "one cell of amorphous Ti₀.₇Ga₀.₃O₁.₃₅N₀.₃₄", "formula": "Ga12Ti29N14O55", "method": "Quenched from the melt with the learned potential PET-MAD, which also gave the vibrations, and relaxed with its cell in r²SCAN (our DFT code). The gap with vibrations is from one snapshot, so its difference from the gap at rest is noisy. A gap is at Γ. It passes over one filled level for every 20 anions, and up to as many empty ones that are spread over fewer than ten atoms. The optical permittivity is from r²SCAN in VASP.", "check_against_measurements": {"summary": "Barriers for holes were compared with 18 photoemission values from three groups, mostly of simple oxides on GaN. A change of insulator within one group's values was 0.63 eV off, against 1.03 eV for predicting no change, but among the metal oxides alone it was hardly better than predicting no change. Barriers for electrons failed the same check (1.6 eV off, no better than no change), and oxynitrides, the interface's own dipole and the other properties are unchecked.", "properties": {"barrier for holes": {"bar": "missed, with an error in a change of 0.63 eV, where 0.5 was allowed and predicting no change gives 1.03", "least_change_taken_as_resolved": "0.65 eV"}}, "failed": {"barrier for electrons": "an error in a change of 1.63 eV, against a bar of 0.50 and 1.60 for predicting no change"}}, "known_limit": "Against 12 measured cases on GaN and SiC, ten of this method's conduction edges were within about 0.8 eV, as often high as low. MgO's was about 3 eV too low, and that of an oxide of Al and Ti 1.5 eV too high. So a change in the barrier for electrons between insulators was no better than predicting none.", "caveats": ["By our own rule, a cell is partly crystallised if its cations' strongest Bragg peak is over half a perfect crystal's. Glassy ones have 0.15 to 0.4 of it, and some lie between.", "The hybrid's gaps of these glasses can miss those of real films by about 2 eV either way. Silica's is 9.9 eV against a measured 8.9 (Afanas'ev and Stesmans, 2000), and MgO's barriers on GaN are 2.3 eV for holes and 0.1 for electrons, against a measured 1.2 and 2.8 (Supardan and colleagues, 2019)."], "quench_ps": 13.8, "partly_crystallised": false, "gap_ev": {"r2scan": 2.685, "hse06": 3.747, "dielectric_dependent_pbe0": 3.932, "dielectric_dependent_pbe0_with_vibrations": 3.464}, "cations": {"Ga": {"anions_around": 4.167, "median_bond_angstrom": 1.896}, "Ti": {"anions_around": 5.414, "median_bond_angstrom": 1.954}}, "largest_force_left_ev_angstrom": 0.034, "structure_from_learned_potential": {"lattice_angstrom": [[10.985, 0.0, 0.0], [0.0, 10.985, 0.0], [0.0, 0.0, 10.985]], "sites_fractional": [["O", 0.5005, 0.7516, 0.4187], ["Ti", 0.0054, 0.1994, 0.2628], ["O", 0.1288, 0.8347, 0.4877], ["N", 0.7814, 0.8463, 0.3078], ["N", 0.4672, 0.8051, 0.152], ["Ti", 0.8611, 0.7754, 0.6835], ["Ti", 0.293, 0.0128, 0.9271], ["Ti", 0.0243, 0.1416, 0.0017], ["Ti", 0.5566, 0.9042, 0.6463], ["O", 0.7776, 0.4245, 0.5471], ["Ti", 0.3008, 0.2273, 0.4077], ["O", 0.0884, 0.1, 0.1514], ["N", 0.7509, 0.4441, 0.0088], ["O", 0.891, 0.133, 0.8892], ["O", 0.9735, 0.2422, 0.4446], ["O", 0.8579, 0.1299, 0.6492], ["Ga", 0.6663, 0.5017, 0.4566], ["O", 0.3019, 0.3472, 0.069], ["O", 0.5165, 0.7479, 0.7178], ["O", 0.3145, 0.9336, 0.3564], ["Ga", 0.0582, 0.3654, 0.5298], ["Ga", 0.1741, 0.6944, 0.0747], ["Ti", 0.6207, 0.1883, 0.2847], ["O", 0.3947, 0.6017, 0.2419], ["N", 0.9591, 0.8912, 0.7804], ["N", 0.5625, 0.0639, 0.6968], ["O", 0.6487, 0.628, 0.1792], ["Ti", 0.9696, 0.0727, 0.7529], ["N", 0.3073, 0.3771, 0.3351], ["O", 0.1807, 0.1373, 0.34], ["Ti", 0.2269, 0.1658, 0.675], ["Ga", 0.2637, 0.5932, 0.8241], ["O", 0.1544, 0.6869, 0.7246], ["O", 0.5725, 0.657, 0.943], ["O", 0.7416, 0.8217, 0.8625], ["Ti", 0.8823, 0.8379, 0.9557], ["N", 0.6154, 0.0449, 0.1997], ["Ga", 0.1176, 0.8277, 0.8189], ["N", 0.8369, 0.624, 0.7822], ["O", 0.44, 0.378, 0.8407], ["Ga", 0.4903, 0.9688, 0.111], ["O", 0.0405, 0.9322, 0.2859], ["O", 0.1322, 0.5597, 0.1756], ["O", 0.0162, 0.5031, 0.9479], ["Ti", 0.6651, 0.8106, 0.4373], ["Ti", 0.0491, 0.3786, 0.8268], ["Ga", 0.117, 0.6657, 0.5537], ["Ga", 0.5128, 0.1379, 0.8409], ["N", 0.3268, 0.1597, 0.8249], ["O", 0.9111, 0.2369, 0.0996], ["O", 0.4769, 0.0108, 0.9486], ["Ti", 0.5323, 0.1389, 0.5412], ["O", 0.1521, 0.02, 0.6453], ["Ti", 0.2907, 0.3215, 0.9104], ["Ti", 0.85, 0.1278, 0.4828], ["N", 0.6353, 0.4957, 0.7547], ["O", 0.0728, 0.2155, 0.7322], ["O", 0.8981, 0.9699, 0.4874], ["O", 0.9688, 0.693, 0.3027], ["O", 0.8515, 0.6952, 0.0559], ["O", 0.9507, 0.7184, 0.5559], ["O", 0.0611, 0.7731, 0.9729], ["O", 0.1161, 0.0322, 0.9127], ["Ti", 0.7937, 0.6824, 0.2409], ["Ga", 0.4346, 0.4819, 0.3601], ["O", 0.6289, 0.2426, 0.9114], ["N", 0.5045, 0.5279, 0.5156], ["O", 0.2766, 0.6508, 0.4875], ["O", 0.6854, 0.1718, 0.4521], ["O", 0.1116, 0.2711, 0.9531], ["Ti", 0.781, 0.2744, 0.9941], ["O", 0.5213, 0.4648, 0.0703], ["Ga", 0.5896, 0.4205, 0.9139], ["Ti", 0.6457, 0.6841, 0.8027], ["O", 0.994, 0.4365, 0.6668], ["O", 0.7265, 0.6485, 0.4041], ["Ti", 0.2585, 0.9416, 0.5229], ["O", 0.8522, 0.1183, 0.2934], ["O", 0.8444, 0.504, 0.2438], ["O", 0.2203, 0.8008, 0.2], ["O", 0.3082, 0.0128, 0.1049], ["Ti", 0.3814, 0.7686, 0.2865], ["O", 0.684, 0.2786, 0.1514], ["N", 0.71, 0.8083, 0.6072], ["Ti", 0.0048, 0.5298, 0.2895], ["O", 0.3764, 0.5678, 0.7008], ["Ti", 0.1995, 0.9718, 0.2328], ["O", 0.8546, 0.3626, 0.8336], ["O", 0.5003, 0.2884, 0.6042], ["O", 0.0655, 0.517, 0.4493], ["O", 0.4687, 0.1832, 0.3629], ["O", 0.5976, 0.4133, 0.3237], ["Ti", 0.4601, 0.6415, 0.07], ["Ti", 0.6628, 0.458, 0.164], ["Ti", 0.8682, 0.5597, 0.9495], ["Ga", 0.2204, 0.4124, 0.1938], ["O", 0.0611, 0.3551, 0.2486], ["Ga", 0.7785, 0.9853, 0.2073], ["O", 0.3744, 0.8599, 0.5969], ["Ti", 0.4917, 0.4419, 0.6764], ["O", 0.2102, 0.2913, 0.5515], ["O", 0.2768, 0.876, 0.8472], ["O", 0.345, 0.1037, 0.547], ["Ti", 0.4143, 0.675, 0.5678], ["Ti", 0.9724, 0.8457, 0.401], ["O", 0.5731, 0.9603, 0.4888], ["N", 0.3113, 0.6413, 0.9828], ["Ti", 0.816, 0.4621, 0.7034], ["N", 0.2051, 0.4317, 0.8135], ["O", 0.8633, 0.9571, 0.0632]]}, "structure_after_r2scan": {"lattice_angstrom": [[10.901, 0.063, -0.184], [0.063, 11.104, -0.13], [-0.184, -0.13, 10.967]], "sites_fractional": [["O", 0.4978, 0.7517, 0.4258], ["Ti", 0.0077, 0.1986, 0.2638], ["O", 0.1291, 0.8344, 0.4915], ["N", 0.7809, 0.8457, 0.3023], ["N", 0.4696, 0.8044, 0.1592], ["Ti", 0.8585, 0.7749, 0.6839], ["Ti", 0.2927, 0.0114, 0.9271], ["Ti", 0.0297, 0.1465, 0.0006], ["Ti", 0.5586, 0.9058, 0.6393], ["O", 0.7768, 0.4285, 0.5442], ["Ti", 0.2987, 0.2312, 0.4106], ["O", 0.0851, 0.0918, 0.1501], ["N", 0.7522, 0.4411, 0.013], ["O", 0.894, 0.1364, 0.8881], ["O", 0.9719, 0.2476, 0.4433], ["O", 0.8607, 0.1355, 0.6473], ["Ga", 0.6669, 0.5112, 0.4544], ["O", 0.3113, 0.344, 0.0752], ["O", 0.529, 0.746, 0.7075], ["O", 0.3094, 0.9315, 0.3576], ["Ga", 0.0569, 0.369, 0.5315], ["Ga", 0.1711, 0.6851, 0.0732], ["Ti", 0.6154, 0.1904, 0.2838], ["O", 0.3948, 0.6028, 0.2422], ["N", 0.9585, 0.8916, 0.7797], ["N", 0.5646, 0.0636, 0.6956], ["O", 0.6482, 0.6256, 0.1775], ["Ti", 0.9727, 0.0728, 0.7518], ["N", 0.3051, 0.3788, 0.3394], ["O", 0.1774, 0.1428, 0.3396], ["Ti", 0.2279, 0.1694, 0.6755], ["Ga", 0.2646, 0.5881, 0.8227], ["O", 0.1509, 0.6815, 0.726], ["O", 0.5702, 0.6609, 0.9454], ["O", 0.7425, 0.8177, 0.8525], ["Ti", 0.8818, 0.833, 0.9564], ["N", 0.6133, 0.0473, 0.199], ["Ga", 0.1159, 0.8226, 0.8194], ["N", 0.8349, 0.621, 0.7809], ["O", 0.439, 0.3806, 0.8374], ["Ga", 0.4865, 0.9652, 0.1125], ["O", 0.0417, 0.9293, 0.2906], ["O", 0.1314, 0.5568, 0.1769], ["O", 0.021, 0.507, 0.9505], ["Ti", 0.6628, 0.813, 0.4296], ["Ti", 0.0507, 0.3758, 0.8299], ["Ga", 0.116, 0.6677, 0.5539], ["Ga", 0.513, 0.1319, 0.8426], ["N", 0.3294, 0.1602, 0.8284], ["O", 0.9139, 0.2359, 0.102], ["O", 0.4777, 0.0082, 0.9492], ["Ti", 0.5322, 0.1373, 0.5391], ["O", 0.1512, 0.0255, 0.6426], ["Ti", 0.2985, 0.3229, 0.9141], ["Ti", 0.8523, 0.1318, 0.4801], ["N", 0.6357, 0.4914, 0.7588], ["O", 0.0747, 0.2154, 0.7362], ["O", 0.9012, 0.9757, 0.484], ["O", 0.9703, 0.6916, 0.3032], ["O", 0.8491, 0.6931, 0.0531], ["O", 0.9501, 0.7239, 0.5556], ["O", 0.0594, 0.7724, 0.9725], ["O", 0.1181, 0.0376, 0.9077], ["Ti", 0.7952, 0.6832, 0.2356], ["Ga", 0.4317, 0.4843, 0.3612], ["O", 0.6301, 0.2395, 0.911], ["N", 0.5066, 0.531, 0.5171], ["O", 0.2738, 0.6509, 0.4889], ["O", 0.6844, 0.1716, 0.4496], ["O", 0.1161, 0.2752, 0.9594], ["Ti", 0.7822, 0.2729, 0.9962], ["O", 0.5228, 0.4665, 0.0667], ["Ga", 0.5913, 0.4172, 0.9134], ["Ti", 0.645, 0.6779, 0.8083], ["O", 0.9917, 0.4316, 0.6706], ["O", 0.7275, 0.6539, 0.4015], ["Ti", 0.2563, 0.9438, 0.5244], ["O", 0.8568, 0.116, 0.2923], ["O", 0.8437, 0.5033, 0.2439], ["O", 0.2186, 0.7986, 0.195], ["O", 0.3077, 0.0086, 0.1042], ["Ti", 0.3805, 0.7684, 0.2873], ["O", 0.6851, 0.2791, 0.154], ["N", 0.7161, 0.8227, 0.5955], ["Ti", 0.0055, 0.529, 0.2908], ["O", 0.3777, 0.5693, 0.701], ["Ti", 0.1948, 0.9654, 0.2303], ["O", 0.8581, 0.37, 0.8397], ["O", 0.4971, 0.2889, 0.5999], ["O", 0.063, 0.5175, 0.4542], ["O", 0.4652, 0.1828, 0.3614], ["O", 0.595, 0.4174, 0.3228], ["Ti", 0.4628, 0.6396, 0.0729], ["Ti", 0.6644, 0.4557, 0.1675], ["Ti", 0.8681, 0.5517, 0.9482], ["Ga", 0.2186, 0.4087, 0.1933], ["O", 0.0615, 0.355, 0.2495], ["Ga", 0.7779, 0.9856, 0.2061], ["O", 0.3731, 0.8621, 0.6013], ["Ti", 0.4911, 0.4412, 0.6734], ["O", 0.21, 0.2947, 0.5556], ["O", 0.275, 0.8733, 0.848], ["O", 0.3436, 0.1056, 0.5461], ["Ti", 0.4145, 0.6762, 0.5704], ["Ti", 0.9695, 0.8465, 0.4028], ["O", 0.566, 0.964, 0.4838], ["N", 0.3104, 0.6365, 0.9844], ["Ti", 0.8148, 0.4608, 0.7031], ["N", 0.2062, 0.4288, 0.8153], ["O", 0.8561, 0.9526, 0.0609]]}, "run_times": ["r²SCAN and HSE06 on the channel's crystal in our DFT code (8 atoms): 8 s on 16 vCPUs (Intel Xeon).", "melt, quench and vibrations of the glass with PET-MAD, 6 runs (110 atoms): 1,100 to 2,588 s each on 4 vCPUs (AMD EPYC, Intel Xeon).", "r²SCAN relaxation of the glass in our DFT code, 6 runs (110 atoms): 147 to 599 s each on 16 vCPUs (Intel Xeon).", "levels of the glass in our DFT code, once with HSE06 and twice with dielectric-dependent PBE0, 6 runs (110 atoms): 507 to 855 s each on 16 vCPUs (Intel Xeon).", "melt and quench of the insulator on the channel with PET-MAD, 10 runs (286 atoms): 1,445 to 2,382 s each on 16 vCPUs (AMD EPYC).", "r²SCAN relaxation of the stack in our DFT code, 10 runs (382 atoms): 236 to 511 s each on 16 vCPUs (Intel Xeon)."]}